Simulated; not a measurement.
{"formula": "CeNp3S4", "space_group": "Cmmm", "property": "magnetic ground state among collinear orders", "method": {"name": "r²SCAN", "program": "dft", "known_error": "On compounds of Ce, Yb and the actinides in our tests, it told rightly whether a magnet has a net moment or is an antiferromagnet in 29 of 41, and gave moments to 30 of 43 that have no magnetic order."}, "notes": ["The moments are spins alone, and a site's is that within a sphere whose radius is about 0.4 of its atom's shortest bond.", "A label such as Np1 counts that element's sites, in the structure's order.", "The values with spin–orbit coupling rest on a further run, with no atom moved and the spins started along c. All the others leave it out. A small change in Ce's spin doesn't show that the coupling matters little.", "r²SCAN leaves the 4f electron of trivalent Ce at the Fermi level, which can make an insulator a metal. A partly filled 4f shell has several states in r²SCAN, and a calculation can end in one that is up to 0.1 eV per atom above the lowest.", "A partly filled 5f shell has several states in r²SCAN, and a calculation can end in one that is up to 0.1 eV per atom above the lowest, with another gap and another ranking of the magnetic orders. In our tests, r²SCAN's volumes for metals with moments on uranium, plutonium or americium ran from 6% too small to 15% too large.", "The moments on neptunium are the spins alone, without the orbital moment, which opposes the spin and is usually as large or larger. The real moments on neptunium, and their order, may be quite different, and in many such metals they vanish.", "DFT can miss strong correlation in the 5f bands of neptunium, so the real states at the Fermi level may be quite different.", "r²SCAN can give a metal moments that are too large, or that the real one lacks, and can choose the wrong order.", "The moment on Ce is the spin alone, without the orbital moment, which opposes the spin and is usually larger."], "caution": "Some of these results are doubtful; see the notes after them.", "values": {"magnetic_order": "antiferromagnetic", "kind_of_order_is_decided_in_this_method": false, "net_moment_μB_per_formula_unit": 0.0, "site_moments_μB": {"Ce": [0.92, -0.92], "Np1": [3.64, -3.64], "Np2": [3.69, -3.69]}, "with_spin_orbit": {"sizes_of_spin_moments_μB": {"Ce": 0.91, "Np": 3.49}}, "without_it_on_the_same_k_points": {"sizes_of_spin_moments_μB": {"Ce": 0.94, "Np": 3.67}}, "list_of_orders": [{"order": "spins opposed in all of the Np2–Np2 pairs at 4.01 Å, half of the Np1–Np2 pairs at 4.02 Å, all of the Np2–Np2 pairs at 4.03 Å, 1/3 at 5.68 Å and all of the Ce–Np1 pairs at 4.01 Å", "energy_meV_per_magnetic_atom": -21}, {"order": "the ground state's order (spins opposed in none of the Np2–Np2 pairs at 4.01 Å, half of the Np1–Np2 pairs at 4.02 Å, all of the Np2–Np2 pairs at 4.03 Å, all at 5.68 Å and none of the Ce–Np1 pairs at 4.01 Å)", "energy_meV_per_magnetic_atom": -16.7}, {"order": "spins opposed in all of the Np2–Np2 pairs at 4.01 Å, half of the Np1–Np2 pairs at 4.02 Å, none of the Np2–Np2 pairs at 4.03 Å, all at 5.68 Å and none of the Ce–Np1 pairs at 4.01 Å", "energy_meV_per_magnetic_atom": -15.7}, {"order": "Ce opposed to Np (spins opposed in none of the Np2–Np2 pairs at 4.01 Å, none of the Np1–Np2 pairs at 4.02 Å, none of the Np2–Np2 pairs at 4.03 Å, none at 5.68 Å and all of the Ce–Np1 pairs at 4.01 Å)", "energy_meV_per_magnetic_atom": -15.3}, {"order": "parallel spins", "energy_meV_per_magnetic_atom": 0}]}, "structure": {"cell": {"a": 8.01, "b": 11.36, "c": 4.034}, "sites": [["Ce", "2a", 0, 0, 0], ["Np", "2b", 0.5, 0, 0], ["Np", "4f", 0.25, 0.25, 0.5], ["S", "4h", 0.2549, 0, 0.5], ["S", "4i", 0, 0.2526, 0]], "relaxed_in": "r²SCAN", "starting_structure": "a calculated one from the Alexandria database"}, "ground_state": {"method": "r²SCAN", "program": "dft", "energy_above_hull_meV_per_atom": 2}, "notes_on_the_results": {"notes": ["By their coarse meshes of k-points, the list's energies can be several meV off.", "The magnetic order is undecided, since the lowest states are too close to rank with confidence. One of them has a net moment of 11.4 μB per formula unit, and the values are for another. Np spins are opposed in half of the Np1–Np2 pairs at 4.02 Å and in all of the Np1–Np1 pairs at 4.03 Å. Ce spins are opposed in all of the Ce–Ce pairs at 4.03 Å. The pairs of Np spins that S bridges at over 140° are Np–S–Np at 5.68 Å (178 to 179°), all opposed.", "This is the lowest state found from 17 collinear starts. The list's distances and energies, per Ce or Np atom, are from rougher runs with fewer k-points, on the structure relaxed from parallel spins. With the two compared states relaxed and with the full k-points, this state lies 18.4 meV per Ce or Np atom below parallel spins. The order that is lowest in the list ends 29 meV per Ce or Np atom above this one. The list leaves out further states, from −15.2 up.", "In its magnetic order, a distortion strains the crystal by up to 0.4%, which is averaged out in the structure that is given."]}}